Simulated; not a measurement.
{"formula": "C7H7Cl5Ru", "space_group": "P-1", "property": "Bader charges", "method": {"name": "r²SCAN+rVV10, with Bader's analysis of the density", "program": "our DFT code", "known_error": "In our tests on over 100 crystals, our DFT code's and VASP's mean charges of an element differed by 0.01 e in the median, and by about 0.3 e at most, in perchlorates, where our DFT code's match a calculation with all the electrons."}, "notes": ["Sites are numbered by element in the order of the structure's list, and are given only where an element's atoms differ by 0.05 e or more.", "A Bader charge is not an oxidation state: in a salt it's usually smaller, and in an alloy it also counts how the atoms share the space.", "Our own script averages the atoms' charges, and gives any maximum of the density on a bond between two like atoms of a non-metal or metalloid to those atoms.", "The remaining notes are on the crystal's structure and ground state.", "In a crystal of molecules, the gap in r²SCAN+rVV10 was typically 35 to 45% narrower than by G₀W₀ in our tests."], "values": {"mean_charges_e": {"Ru": 1.0, "C": -0.03, "H": 0.13, "Cl": -0.34}, "charges_of_unlike_sites_e": {"C1": -0.08, "C2": -0.11, "C3": -0.1, "C4": 0.34, "C5": -0.09, "C6": -0.1, "C7": -0.09, "H1": 0.13, "H2": 0.11, "H3": 0.21, "H4": 0.12, "H5": 0.11, "H6": 0.11, "H7": 0.14, "Cl1": -0.54, "Cl2": -0.6, "Cl3": -0.19, "Cl4": -0.21, "Cl5": -0.18}, "mean_basin_volumes_Å3": {"Ru": 14.4, "C": 9.7, "H": 5.7, "Cl": 28.9}}, "structure": {"cell": {"a": 7.935, "b": 8.098, "c": 9.611, "alpha": 68.92, "beta": 69.46, "gamma": 86.28}, "sites": [["Ru", "2i", 0.1103, 0.4467, 0.3168], ["C", "2i", 0.199, 0.3621, 0.1154], ["C", "2i", 0.219, 0.2235, 0.2479], ["C", "2i", 0.2762, 0.5359, 0.0678], ["C", "2i", 0.2776, 0.0811, 0.775], ["C", "2i", 0.3176, 0.2601, 0.3333], ["C", "2i", 0.3717, 0.5695, 0.1559], ["C", "2i", 0.3964, 0.4313, 0.2875], ["H", "2i", 0.1134, 0.3401, 0.0564], ["H", "2i", 0.1505, 0.0939, 0.2905], ["H", "2i", 0.1872, 0.1856, 0.7498], ["H", "2i", 0.2511, 0.6431, 0.9723], ["H", "2i", 0.3209, 0.1574, 0.4416], ["H", "2i", 0.4162, 0.7047, 0.129], ["H", "2i", 0.4611, 0.4596, 0.3593], ["Cl", "2i", 0.0562, 0.707, 0.398], ["Cl", "2i", 0.1784, 0.5123, 0.7129], ["Cl", "2i", 0.226, 0.9017, 0.7286], ["Cl", "2i", 0.2456, 0.0099, 0.9811], ["Cl", "2i", 0.4985, 0.8293, 0.3435]], "relaxed_in": "r²SCAN+rVV10", "starting_structure": "a measured one from the Crystallography Open Database"}, "ground_state": {"method": "r²SCAN+rVV10", "program": "our DFT code", "energy_above_hull_meV_per_atom": 158, "magnetic_order": "none"}, "run_times": {"this_property": ["Our DFT code, r²SCAN+rVV10 single point with Bader charges (40 atoms, 80 k-points): 24 s on 16 vCPUs (AMD EPYC)."]}}